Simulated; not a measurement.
{"formula": "RbSmSe2", "space_group": "R-3m", "property": "phonon spectrum", "method": {"name": "harmonic phonons by finite displacements in r²SCAN+rVV10", "program": "Our DFT code for the forces and phonopy 4.13 for the interpolation, with our own scripts for the force constants and sums", "known_error": "In our tests of r²SCAN on insulators without moments, the highest optical frequency at Γ, without any longitudinal shift, was typically 1.3% from the measured one (91 crystals) and the entropy at 298 K 1.2% (62), with nine in ten within about 6 and 4%, but one soft polar mode was 30% too low."}, "notes": ["The force constants are from frozen waves at 8 distinct wavevectors, on a superlattice that is at least 17 Å across.", "The LO–TO splitting is from Born charges and ε∞ found by perturbation theory in our DFT code with r²SCAN.", "The optical frequencies at Γ are without the shift of the longitudinal modes.", "The sums over the modes are given whether or not the crystal survives to each temperature, and leave out anharmonicity and thermal expansion.", "The sums also lack the part of the 4f electrons that are held in the core.", "An instability between the calculated wavevectors could be missed, as could a weak one to a uniform strain.", "The Debye temperature is that of a Debye spectrum with the same mean frequency, and can lie far from the usual one, which rests on the sound waves.", "The dispersion's lines are in the reciprocal axes of the conventional cell, and run from Γ up to the wave that doubles the primitive cell. A point with * is interpolated, which is least sure for the lowest branches, and can make a real mode imaginary. At ζ = 0 the longitudinal modes have their shift for that direction.", "Wavevectors q are in the reciprocal axes of the conventional cell.", "Our tests of these vibrations against measurement had no crystal with a partly filled 4f shell in the core.", "The remaining notes are on the crystal's structure and ground state.", "Sm is calculated as trivalent, with its 4f electrons held in the core, so their moment and levels are left out. Its PAW file is pslibrary's, regenerated with an added f projector that was set by agreement with VASP.", "Sm's empty 4f level may really lie below the conduction band, and narrow the gap.", "The gap in r²SCAN+rVV10 is usually too narrow, unless a real 4f level lies inside it."], "values": {"has_imaginary_modes": false, "highest_frequency_cm-1": 200, "optical_frequencies_at_gamma_cm-1": [72, 72, 112, 123, 123, 129, 129, 162, 174], "highest_longitudinal_frequency_at_gamma_cm-1": 200, "frequencies_at_zone_boundary_cm-1": {"q = (0, 0, 3/2)": [35, 35, 59, 61, 61, 99, 122, 122, 131, 131, 174, 198], "q = (0, 1/2, 1)": [58, 58, 78, 85, 86, 121, 126, 129, 132, 144, 162, 165], "q = (1/2, 0, 1/2)": [65, 71, 71, 86, 88, 110, 127, 129, 136, 142, 163, 166]}, "dispersion_cm-1": {"(ζ, 0, 0)": {"ζ = 0": [0, 0, 0, 72, 72, 112, 123, 129, 129, 162, 174, 198], "ζ = 3/8*": [62, 65, 69, 82, 89, 106, 127, 130, 137, 143, 156, 178], "ζ = 3/4": [39, 42, 68, 74, 91, 107, 126, 128, 137, 153, 161, 176], "ζ = 9/8*": [35, 42, 55, 62, 72, 101, 122, 130, 131, 148, 170, 190], "ζ = 3/2": [58, 58, 78, 85, 86, 121, 126, 129, 132, 144, 162, 165]}, "(ζ, ζ, 0)": {"ζ = 0": [0, 0, 0, 72, 72, 112, 123, 129, 129, 162, 174, 198], "ζ = 1/6*": [44, 63, 75, 76, 89, 98, 127, 130, 140, 152, 155, 181], "ζ = 1/4": [59, 75, 76, 81, 97, 113, 127, 132, 138, 150, 153, 165], "ζ = 1/3*": [70, 75, 76, 85, 109, 109, 129, 130, 135, 153, 153, 159], "ζ = 1/2": [58, 58, 78, 85, 86, 121, 126, 129, 132, 144, 162, 165]}, "(0, 0, ζ)": {"ζ = 0": [0, 0, 0, 72, 72, 123, 123, 128, 129, 129, 162, 200], "ζ = 3/8*": [12, 12, 19, 71, 71, 123, 123, 124, 129, 129, 164, 200], "ζ = 3/4*": [23, 23, 37, 68, 68, 115, 122, 122, 130, 130, 169, 199], "ζ = 9/8*": [31, 31, 52, 63, 63, 104, 122, 122, 131, 131, 172, 198], "ζ = 3/2": [35, 35, 59, 61, 61, 99, 122, 122, 131, 131, 174, 198]}}, "density_of_states": {"bin_width_cm-1": 10, "percent_of_modes": [0, 0, 1, 1, 3, 5, 8, 12, 8, 4, 4, 4, 13, 11, 6, 10, 4, 3, 2, 1]}, "mean_frequency_cm-1": 111, "mean_frequency_by_element_cm-1": {"Rb": 82, "Sm": 105, "Se": 129}, "debye_temperature_of_the_mean_frequency_K": 213, "widest_gap_cm-1": 0, "zero_point_energy_meV_per_atom": 20.7, "vibrational_free_energy_meV_per_atom": {"50 K": 20, "100 K": 13, "200 K": -14, "298 K": -53, "600 K": -216, "1000 K": -493}, "vibrational_entropy_J_per_K_mol_atoms": {"50 K": 6.6, "100 K": 17.9, "200 K": 33.2, "298 K": 42.7, "600 K": 59.9, "1000 K": 72.6}, "isochoric_heat_capacity_J_per_K_mol_atoms": {"50 K": 11.9, "100 K": 20.0, "200 K": 23.5, "298 K": 24.3, "600 K": 24.8, "1000 K": 24.9}, "isochoric_specific_heat_at_298_K_J_per_g_K": 0.247, "mean_on_site_force_constant_N_per_m": {"Rb": 36, "Sm": 114, "Se": 83}, "rms_displacement_along_one_axis_at_298_K_Å": {"Rb": 0.128, "Sm": 0.094, "Se": 0.098}, "rms_displacement_along_one_axis_at_0_K_Å": {"Rb": 0.051, "Sm": 0.036, "Se": 0.044}, "rms_displacement_by_axis_at_298_K_Å": {"Rb": {"c": 0.115, "perpendicular to c": 0.135}, "Sm": {"c": 0.103, "perpendicular to c": 0.09}, "Se": {"c": 0.099, "perpendicular to c": 0.098}}}, "structure": {"cell": {"a": 4.277, "c": 23.718}, "sites": [["Rb", "3a", 0, 0, 0], ["Sm", "3b", 0, 0, 0.5], ["Se", "6c", 0, 0, 0.2337]], "relaxed_in": "r²SCAN+rVV10", "starting_structure": "a measured one from the Crystallography Open Database"}, "ground_state": {"method": "r²SCAN+rVV10", "program": "our DFT code", "energy_above_hull_meV_per_atom": 0, "magnetic_order_without_4f_moments": "none"}, "notes_on_the_results": {"notes": ["The zone's boundary is listed only where a wave doubles the cell. The softest mode there has 57% of its kinetic energy on Sm and 43% on Se, and moves the atoms mostly perpendicular to c. Sm moves furthest.", "The spectrum has no gap wider than 6 cm⁻¹."]}, "run_times": {"this_property": ["Our DFT code, r²SCAN+rVV10 single point, 7 runs (4 atoms, 256 k-points): 8 to 30 s each on 4 vCPUs (AMD EPYC), summing to 2.6 min.", "Our DFT code, r²SCAN+rVV10 single point, 27 runs: from 13 s (8 atoms, 128 k-points) to 30 s (16 atoms, 64 k-points) on 16 vCPUs (AMD EPYC), summing to 9.6 min.", "Our DFT code, r²SCAN DFPT permittivity and Born charges with their ground state (4 atoms, 196 k-points, 256-point k-mesh for the field's response in a reduced basis, 672-point k-mesh for the sum of the electric susceptibility): 3.1 min on 4 vCPUs (AMD EPYC).", "phonopy, phonon spectrum and thermal properties from given force constants (4 atoms): 2 s on 4 vCPUs (AMD EPYC).", "phonopy, phonon density of states from given force constants (4 atoms): 1 s on 4 vCPUs (AMD EPYC).", "phonopy, phonon dispersion from given force constants (4 atoms): 2 s on 4 vCPUs (AMD EPYC).", "Together these used 2.9 vCPU-hours."]}}